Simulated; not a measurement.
{"formula": "Cs2NaAlSb2", "space_group": "Ibam", "property": "effective masses", "method": {"name": "r²SCAN+rVV10 without spin–orbit coupling or phonons, as the bare bands' conductivity masses, averaged over each edge's carriers at 300 K", "program": "The DFT code and BoltzTraP2 26.3.1", "known_error": "In our tests against HSE06 with spin–orbit coupling, r²SCAN's mean masses were 8% off for the electrons of 12 semiconductors and 13% off for the holes of nine, which were mostly too light."}, "notes": ["A carrier's mass is the harmonic mean over directions.", "The distance to the next band is the least at one k-point, among the states within 0.1 eV of the edge.", "Spin–orbit coupling on its heavy atoms can change the masses markedly.", "Coordinates of k are in the reciprocal axes of the conventional cell.", "The remaining notes are on the crystal's structure and ground state.", "The gap in r²SCAN+rVV10 is typically 20 to 30% too narrow, by our tests.", "With spin–orbit coupling a gap in r²SCAN+rVV10 is usually too narrow, so it needn't be nearer the real one than the gap without."], "structure": {"cell": {"a": 7.302, "b": 16.912, "c": 7.082}, "sites": [["Cs", "8j", 0.2282, 0.173, 0], ["Na", "4a", 0, 0, 0.25], ["Al", "4b", 0.5, 0, 0.25], ["Sb", "8j", 0.2047, 0.4121, 0]], "relaxed_in": "r²SCAN+rVV10", "starting_structure": "a calculated one, made by putting other elements into a structure from the Materials Project or the Crystallography Open Database and relaxing it with the learned potential PET-OMat"}, "values": {"electron_mass_mₑ": 0.57, "electron_masses_by_direction_mₑ": {"along c": 0.37, "along a": 0.49, "along b": 1.9}, "electron_density_of_states_mass_mₑ": 0.85, "effective_density_of_conduction_states_at_300_K_per_cm3": 2e+19, "conduction_bottom_at": "Γ", "distance_to_the_next_conduction_band_eV": 0.26, "hole_mass_mₑ": 1.6, "hole_masses_by_direction_mₑ": {"along a": 1.1, "along c": 1.3, "along b": 6.9}, "hole_density_of_states_mass_mₑ": 3.2, "effective_density_of_valence_states_at_300_K_per_cm3": 1.4e+20, "valence_top_at": "near k = (0.33, 0, 0)", "distance_to_the_next_valence_band_eV": 0.03}, "ground_state": {"method": "r²SCAN+rVV10", "program": "dft", "energy_above_hull_meV_per_atom": 0, "magnetic_order": "none"}, "run_times": {"this_property": ["r²SCAN+rVV10 single point with band energies, 6 runs (12 atoms, 24 k-points): from 8 s (bands at 26 k-points) to 49 s (bands at 320 k-points) on 16 vCPUs (Intel Xeon), summing to 3.1 min.", "r²SCAN+rVV10 single point with band energies (12 atoms, 24 k-points, bands at 1 k-point): 10 s on 4 vCPUs (Intel Xeon).", "BoltzTraP2, band interpolation and Boltzmann transport (12 atoms, 6 bands, 680 irreducible k-points): 13 s on 4 vCPUs (AMD EPYC).", "Together these used 52 vCPU-minutes."]}}